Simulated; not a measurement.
{"formula": "BaLa2In2Se7", "space_group": "Pbam", "property": "relaxed structure and ground state", "method": {"name": "vdW-DF-cx", "program": "VASP 6.6.1", "in_general": "The crystal is relaxed with density functional theory in VASP, a plane-wave PAW code, using vdW-DF-cx, a nonlocal van der Waals functional, with spin. DFT starts from a learned potential's guess (PET-MAD or PET-OMat) where that lies near the starting structure, and from the starting structure too where the guess goes far. A few collinear magnetic orders are tried wherever a moment survives, and the relaxation keeps the starting symmetry unless such an order lowers it. All this is at 0 K, for perfectly ordered crystals, without zero-point energy, spin–orbit coupling or a Hubbard U. VASP gives the energies, forces and stresses, and our own optimiser moves the atoms and the cell, with the stress corrected for the finite cutoff."}, "values": {"volume_Å3_per_atom": 26.94, "density_g_per_cm3": 6.15, "formation_energy_eV_per_atom": -1.484, "band_gap_eV": 0.62, "least_direct_gap_eV": 0.62, "magnetic_order": "none"}, "structure": {"cell": {"a": 12.036, "b": 12.822, "c": 4.19}, "sites": [["Ba", "2a", 0, 0, 0], ["La", "4g", 0.1195, 0.357, 0], ["In", "4h", 0.2134, 0.6217, 0.5], ["Se", "2d", 0, 0.5, 0.5], ["Se", "4g", 0.1394, 0.7214, 0], ["Se", "4h", 0.0767, 0.1943, 0.5], ["Se", "4h", 0.2091, 0.9326, 0.5]], "relaxed_in": "vdW-DF-cx", "starting_structure": "a calculated one from the Open Quantum Materials Database", "before_relaxation": {"space_group": "Pbam", "cell": {"a": 12.231, "b": 13.044, "c": 4.237}, "sites": [["Ba", "2a", 0, 0, 0], ["La", "4g", 0.117, 0.3579, 0], ["In", "4h", 0.215, 0.6214, 0.5], ["Se", "2d", 0, 0.5, 0.5], ["Se", "4g", 0.1415, 0.7184, 0], ["Se", "4h", 0.0779, 0.1959, 0.5], ["Se", "4h", 0.2113, 0.9338, 0.5]]}}, "notes_on_the_results": {"notes": ["Relaxed BaLa₂In₂Se₇: space group Pbam, 24 atoms in the primitive cell, 26.94 Å³ per atom, 6.15 g/cm³", "Neighbours: Ba has 10 Se (4 at 3.38, 4 at 3.39 and 2 at 3.95 Å). La has 8 Se at 3.00 to 3.38 Å. In has 5 Se at 2.60 to 3.00 Å. Se1 has 2 In at 3.00 Å and 4 La at 3.13 Å. Se2 has 2 In at 2.61 Å (107° apart), 2 La at 3.27 and 3.38 Å and 1 Ba at 3.95 Å. Se3 and Se4 have 1 In at 2.60 to 2.69 Å, 2 La at 3.00 to 3.10 Å and 2 Ba at 3.38 to 3.39 Å.", "Formation energy: −1.484 eV per atom, from bcc Ba (space group Im-3m), double hcp La (space group P6_3/mmc), tetragonal In (space group I4/mmm) and trigonal Se (space group P3_121).", "Magnetism: no moments survive from a start with parallel spins.", "Band gap (vdW-DF-cx): 0.62 eV, direct, at Γ."]}, "run_times": {"this_calculation": ["The learned potential PET-MAD, first guess at the structure, which DFT may not use (24 atoms): 11 s on 4 vCPUs (AMD EPYC).", "VASP, vdW-DF-cx single point, 2 runs (24 atoms): 1.9 min (6 k-points, spin-polarised, light settings) and 3.9 min (32 k-points) on 32 vCPUs (AMD EPYC).", "The learned potential PET-OMat, finite-difference Hessian to precondition DFT's relaxation (24 atoms): 10 s on 4 vCPUs (AMD EPYC).", "VASP, vdW-DF-cx relaxation (24 atoms, 20 k-points, 4 steps): 11 min on 32 vCPUs (AMD EPYC).", "VASP, vdW-DF-cx single point with band energies (24 atoms, 32 k-points, bands at 74 k-points): 16 min on 32 vCPUs (AMD EPYC).", "Together these used 18 vCPU-hours."]}}